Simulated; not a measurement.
{"series": "Capture at the (-1/-2) level of Au on a cation's site, in several hosts", "what_changes": "the host", "about": "These values are gathered from the members' own records, and the series may have further members that aren't given here. A pair of members is compared in the methods that have both. The methods disagree on it if two put it in opposite orders, each by more than any stated margin, and it's otherwise too close to tell if one is within that margin. Signs are counted likewise. A percentage is null where the mean size is within the margin. Agreement between methods doesn't show that they're right.", "quantities": [{"quantity": "the level above the valence band, in eV", "methods_and_checks": ["DFT, in supercells of 120 to 224 sites, with the screened hybrid HSE06, r²SCAN with 1/ε∞ of exact exchange (DD-r²SCAN), the middle-range hybrid HISS and plain r²SCAN. Each has its own band edges and its own curves, along the line between the two charges' minima. A small v is a vacancy. HSE06's levels passed their lab check, missing 55 measured ones, mostly in Si, Ge and GaN, by 0.13 eV on average (10% of the gap), while HISS's and r²SCAN's failed it. HSE06's differences within a host missed by 0.14 eV, nearly their own mean size, its only three in oxides were about 0.4 eV too shallow, and no gate oxide or silicon nitride was checked."], "members": [{"member": "Au_Ga in zinc-blende GaAs", "HSE06": 0.73, "r²SCAN": 0.61}, {"member": "Au_In in zinc-blende InP", "HSE06": 0.84, "HISS": 0.98, "r²SCAN": 0.69}, {"member": "Au_Ga in zinc-blende GaP", "DD-r²SCAN": 1.07, "HISS": 1.18, "r²SCAN": 0.84}, {"member": "Au_Ga in wurtzite GaN", "HSE06": 2.21, "DD-r²SCAN": 2.45}, {"member": "Au_Ti in tetragonal SrTiO₃", "note": "-2 is never the stable charge. Its own record has further notes.", "HSE06": 2.51, "DD-r²SCAN": 2.66}, {"member": "Au_Ti in rutile TiO₂", "note": "Its own record has further notes. ", "DD-r²SCAN": 2.3, "HISS": 2.83}, {"member": "Au_Ga in β-Ga₂O₃", "note": "It lies on site 2 of Ga's 2 kinds (6 O at a mean 2.00 Å in the crystal). Its own record has further notes. In Au_Ga(-2), Au has left its site.", "HSE06": 3.61, "DD-r²SCAN": 4.37, "HISS": 4.4, "r²SCAN": 2.71}, {"member": "Au_Zr in monoclinic ZrO₂", "HSE06": 3.31, "DD-r²SCAN": 3.61, "HISS": 3.86, "r²SCAN": 2.64}, {"member": "Au_Al in wurtzite AlN", "note": "Its own record has further notes.", "HSE06": 2.74, "DD-r²SCAN": 3.25, "HISS": 3.2}, {"member": "Au_Hf in Hf₀.₅Zr₀.₅O₂ in hafnia's polar orthorhombic form, with Hf and Zr in alternate (001) planes", "HSE06": 2.97, "DD-r²SCAN": 3.24, "HISS": 3.5}, {"member": "Au_Hf in monoclinic HfO₂", "HSE06": 3.39, "DD-r²SCAN": 3.73, "HISS": 3.94, "r²SCAN": 2.68}, {"member": "Au_Si in α-quartz SiO₂", "note": "Its own record has further notes.", "HSE06": 5.94, "r²SCAN": 4.96}, {"member": "Au_Al in α-Al₂O₃", "HSE06": 4.11, "DD-r²SCAN": 5.14, "HISS": 4.78, "r²SCAN": 3.44}]}, {"quantity": "the mean of the two charges' relaxation energies, in eV"}, {"quantity": "the classical barrier to capturing an electron, in eV, where the level is in the gap and the curves give one under 2.5", "methods_and_checks": ["DFT, in supercells of 120 to 224 sites, with the screened hybrid HSE06, r²SCAN with 1/ε∞ of exact exchange (DD-r²SCAN), the middle-range hybrid HISS and plain r²SCAN. Each has its own band edges and its own curves, along the line between the two charges' minima. A small v is a vacancy. These missed their lab check: half of 16 in HSE06 were 0.12 to 2.3 eV where the measured activation energy is under 0.09, so a high one doesn't show that the real capture is slow."], "members": [{"member": "Au_Ga in zinc-blende GaAs"}, {"member": "Au_In in zinc-blende InP"}, {"member": "Au_Ga in zinc-blende GaP", "note": "HSE06's is over 2.5.", "r²SCAN": 1.9}, {"member": "Au_Ga in wurtzite GaN"}, {"member": "Au_Ti in tetragonal SrTiO₃", "note": "-2 is never the stable charge. Its own record has further notes.", "HSE06": 0.04, "DD-r²SCAN": 0.01}, {"member": "Au_Ti in rutile TiO₂", "note": "Its own record has further notes. HSE06's, DD-r²SCAN's and HISS's rest on an extended curve.", "HSE06": 0.0, "DD-r²SCAN": 0.02, "HISS": 0.0, "r²SCAN": 0.01}, {"member": "Au_Ga in β-Ga₂O₃", "note": "It lies on site 2 of Ga's 2 kinds (6 O at a mean 2.00 Å in the crystal). Its own record has further notes. In Au_Ga(-2), Au has left its site."}, {"member": "Au_Zr in monoclinic ZrO₂", "note": "r²SCAN's rests on an extended curve.", "HSE06": 0.09, "r²SCAN": 0.03}, {"member": "Au_Al in wurtzite AlN", "note": "Its own record has further notes."}, {"member": "Au_Hf in Hf₀.₅Zr₀.₅O₂ in hafnia's polar orthorhombic form, with Hf and Zr in alternate (001) planes", "note": "HSE06's rests on an extended curve."}, {"member": "Au_Hf in monoclinic HfO₂"}, {"member": "Au_Si in α-quartz SiO₂", "note": "Its own record has further notes.", "HSE06": 0.08}, {"member": "Au_Al in α-Al₂O₃"}]}, {"quantity": "the classical barrier to capturing a hole, in eV, where the level is in the gap and the curves give one under 2.5", "methods_and_checks": ["DFT, in supercells of 120 to 224 sites, with the screened hybrid HSE06, r²SCAN with 1/ε∞ of exact exchange (DD-r²SCAN), the middle-range hybrid HISS and plain r²SCAN. Each has its own band edges and its own curves, along the line between the two charges' minima. A small v is a vacancy. These missed their lab check: half of 16 in HSE06 were 0.12 to 2.3 eV where the measured activation energy is under 0.09, so a high one doesn't show that the real capture is slow."], "members": [{"member": "Au_Ga in zinc-blende GaAs", "note": "HSE06's, DD-r²SCAN's, HISS's and r²SCAN's rest on an extended curve."}, {"member": "Au_In in zinc-blende InP", "note": "HSE06's, DD-r²SCAN's, HISS's and r²SCAN's rest on an extended curve."}, {"member": "Au_Ga in zinc-blende GaP", "note": "HSE06's, DD-r²SCAN's, HISS's and r²SCAN's rest on an extended curve."}, {"member": "Au_Ga in wurtzite GaN", "note": "HSE06's and DD-r²SCAN's rest on an extended curve."}, {"member": "Au_Ti in tetragonal SrTiO₃", "note": "-2 is never the stable charge. Its own record has further notes. HSE06's and DD-r²SCAN's rest on an extended curve."}, {"member": "Au_Ti in rutile TiO₂", "note": "Its own record has further notes. "}, {"member": "Au_Ga in β-Ga₂O₃", "note": "It lies on site 2 of Ga's 2 kinds (6 O at a mean 2.00 Å in the crystal). Its own record has further notes. In Au_Ga(-2), Au has left its site."}, {"member": "Au_Zr in monoclinic ZrO₂"}, {"member": "Au_Al in wurtzite AlN", "note": "Its own record has further notes. HSE06's, DD-r²SCAN's, HISS's and r²SCAN's rest on an extended curve."}, {"member": "Au_Hf in Hf₀.₅Zr₀.₅O₂ in hafnia's polar orthorhombic form, with Hf and Zr in alternate (001) planes"}, {"member": "Au_Hf in monoclinic HfO₂"}, {"member": "Au_Si in α-quartz SiO₂", "note": "Its own record has further notes. HSE06's is over 2.5."}, {"member": "Au_Al in α-Al₂O₃", "note": "HSE06's, HISS's and r²SCAN's rest on an extended curve."}]}]}